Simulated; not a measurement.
{"formula": "N3S4O2F", "space_group": "P2_1/c", "property": "electric field gradients and quadrupole couplings", "method": {"name": "r²SCAN+rVV10", "program": "dft", "known_error": "In our tests on 74 crystals, 83 quadrupole couplings of various elements lay typically 10% from the measured ones, and within 25% four times in five, though small ones can be far off."}, "notes": ["The gradients are for atoms at rest. Vzz is the tensor's principal value of largest size. A coupling is the size of eQVzz/h, for the isotope's tabulated quadrupole moment Q (Stone, IAEA, INDC(NDS)-0833, 2021). A site's number counts its element's sites in the structure's order.", "The remaining notes are on the crystal's structure and ground state.", "In a crystal of molecules, the gap in r²SCAN+rVV10 was typically 35 to 45% narrower than by G₀W₀ in our tests."], "caution": "Some of these results are doubtful; see the notes after them.", "structure": {"cell": {"a": 7.832, "b": 5.245, "c": 16.455, "beta": 112.09}, "sites": [["N", "4e", 0.1134, 0.1683, 0.2234], ["N", "4e", 0.2234, 0.0019, 0.541], ["N", "4e", 0.294, 0.5635, 0.2134], ["S", "4e", 0.0323, 0.729, 0.8692], ["S", "4e", 0.1443, 0.5879, 0.1131], ["S", "4e", 0.2963, 0.182, 0.7707], ["S", "4e", 0.3447, 0.2486, 0.0483], ["O", "4e", 0.3181, 0.1614, 0.9625], ["O", "4e", 0.3432, 0.0722, 0.1146], ["F", "4e", 0.4542, 0.6358, 0.914]], "relaxed_in": "r²SCAN+rVV10", "starting_structure": "a measured one from the Crystallography Open Database"}, "values": {"sites": {"N1": {"Vzz_1e21_V_per_m2": -6.06, "asymmetry": 0.49, "Vzz_axis": "at 60° to its shortest bond (to S)", "isotope": "14N", "quadrupole_coupling_size_MHz": 3.0, "highest_NQR_line_MHz": 2.62}, "N2": {"Vzz_1e21_V_per_m2": 8.13, "asymmetry": 0.32, "Vzz_axis": "at 28° to its shortest bond (to S)", "isotope": "14N", "quadrupole_coupling_size_MHz": 4.02, "highest_NQR_line_MHz": 3.33}, "N3": {"Vzz_1e21_V_per_m2": 7.16, "asymmetry": 0.34, "Vzz_axis": "at 33° to its shortest bond (to S)", "isotope": "14N", "quadrupole_coupling_size_MHz": 3.54, "highest_NQR_line_MHz": 2.96}, "S1": {"Vzz_1e21_V_per_m2": 21.1, "asymmetry": 0.99, "isotope": "33S", "quadrupole_coupling_size_MHz": 35.4, "highest_NQR_line_MHz": 20.4}, "S2": {"Vzz_1e21_V_per_m2": -20.1, "asymmetry": 0.28, "isotope": "33S", "quadrupole_coupling_size_MHz": 33.7, "highest_NQR_line_MHz": 17.1}, "S3": {"Vzz_1e21_V_per_m2": 17.9, "asymmetry": 0.4, "isotope": "33S", "quadrupole_coupling_size_MHz": 30.1, "highest_NQR_line_MHz": 15.4}, "S4": {"Vzz_1e21_V_per_m2": 9.14, "asymmetry": 0.53, "isotope": "33S", "quadrupole_coupling_size_MHz": 15.3, "highest_NQR_line_MHz": 8.03}, "O1": {"Vzz_1e21_V_per_m2": 12.0, "asymmetry": 0.17, "isotope": "17O", "quadrupole_coupling_size_MHz": 7.4, "highest_NQR_line_MHz": 2.21}, "O2": {"Vzz_1e21_V_per_m2": 11.9, "asymmetry": 0.14, "isotope": "17O", "quadrupole_coupling_size_MHz": 7.34, "highest_NQR_line_MHz": 2.19}, "F": {"Vzz_1e21_V_per_m2": 23.7, "asymmetry": 0.04}}}, "ground_state": {"method": "r²SCAN+rVV10", "program": "dft", "energy_above_hull_meV_per_atom": 308, "magnetic_order": "none"}, "notes_on_the_results": {"notes": ["By Löwdin's projections, N1's p orbital along the axis of Vzz holds 1.55 electrons, and the two across it 1.23 each on average; N2's p orbital along the axis of Vzz holds 1.14 electrons, and the two across it 1.57 each on average; N3's p orbital along the axis of Vzz holds 1.12 electrons, and the two across it 1.51 each on average. These counts move charge from anions to cations, so they compare only between sites with like neighbours, and to about 0.03 electron. In our tests such counts followed large changes of a gradient, but not always those of about 10%.", "Where the asymmetry is near 1, Vzz's sign and axis say little.", "The remaining notes are on the crystal's structure and ground state.", "Its volume ends 5% smaller than in the measured structure from which it began. The calculation leaves out thermal and zero-point expansion."]}, "run_times": {"this_property": ["r²SCAN+rVV10 single point with electric field gradients (40 atoms, 72 k-points): 25 s on 16 vCPUs (AMD EPYC).", "r²SCAN+rVV10 single point (40 atoms, 72 k-points): 54 s on 16 vCPUs (Intel Xeon).", "Together these used 21 vCPU-minutes."]}}